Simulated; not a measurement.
{"step": "Zn(iPr-amd)(C2H5)* → Zn(iPr-amd)* + C2H5*", "abbreviations": {"iPr-amd": "N,N'-diisopropylacetamidinate, C8H17N2"}, "face": "Cu(111)", "about": "Part of a network of reactions for the thermal atomic layer deposition of Cu on itself. The slab was cut from the crystal at rev-vdW-DF2's lattice (a = 3.608 Å), and is 6.2 Å thick, with its lowest 50% of atoms held. In rev-vdW-DF2's tests of this slab with Cl, CO and an adatom, a finer k-mesh than the energies' moved an energy of adsorption by up to 0.02 eV (1.4%), a wider cell (where the site was the same) by 0.03 eV (2.2%), and more held layers by 0.04 eV (3.0%), where the percentages are of those energies' mean size.", "method": "Plane-wave PAW DFT in our DFT code. rev-vdW-DF2 made the structures and vibrations, from starts that learned potentials proposed, and r²SCAN+rVV10, optB88-vdW and RPBE are single points on those structures. optB88-vdW is close kin to rev-vdW-DF2, so their agreement shows little, and RPBE has no dispersion, so it binds large fragments too weakly. A star marks what is adsorbed. Each fragment is alone in its cell on a clean face, where a film that grows is crowded and rough. Energies are electronic, with no zero-point energy unless they say so. The slab is Cu100, with its lowest 50 atoms held, in a cell of 1.41 nm² by 25 Å, with a dipole correction. Its k-mesh is 2×2 shifted for structures and 3×3 shifted for energies, which are extrapolated from a Gaussian smearing of 0.2 eV. Each energy had a search for lower electronic states. rev-vdW-DF2's also tested for a magnet, and the other methods have spin only where it found one. Wavenumbers are with the slab held still, so by the reduced mass the stretch of a bond to one of its atoms is too low, by up to about half where that atom is much the lighter. Reactants and products are each at their lowest found, and apart, from runs that aren't among those timed here. Free molecules and solids were relaxed in rev-vdW-DF2 too, in cells and meshes of their own, and each method has one cutoff for them and the slab. Atoms count as bonded within 1.22 times the sum of their covalent radii plus 0.1 Å, and hollows of different stacking aren't told apart.", "search": "The learned potential PET-MAD began 18 scans and 40 guesses with the bonds half made, and refined the lowest, which it also tried at 24 other places. Another learned potential climbed from 32 copies of the lowest tops. DFT tried 5 of the lowest paths, and a lower one may exist. Moves between sites and conformers are taken to be faster than the step. One calculator jumped between all these structures, which is the likely cause of any warning on its trajectory's energy.", "known_errors": ["Against 15 barriers of small molecules on Ru, Rh, Ir and NiAl, derived from measurements (three are those of functionals that match molecular beams, one of them RPBE), the mean absolute error was 0.41 eV (46% of the mean size) in rev-vdW-DF2, 0.50 (55%) in r²SCAN+rVV10, 0.35 (39%) in optB88-vdW and 0.16 (18%) in RPBE. On average rev-vdW-DF2 put the 7 from the gas 0.56 eV (77%) too low, the 5 splittings on the surface 0.29 eV (31%) too low and the 3 recombinations 0.28 eV (22%) too high. In rev-vdW-DF2, 29 differences between them of over 0.2 eV (0.87 on average) were 58% off, and 86% had the right sign. So rev-vdW-DF2 missed our pass mark (0.2 eV and 25%, with differences under 50% off and 85% right in sign). RPBE met it. Trends between faces are barely tested. No measured case had a halogen, a precursor or a large ligand, or was on Mo or a silicide.", "In all 26 whole reactions that were checked against tabulated enthalpies (of metal halides, carbonyls and RuO₄), all four methods put the way from the gaseous precursor to the film too far uphill, by a mean 1.6 to 1.9 eV a molecule (47% to 57% of the mean size). Their spread doesn't show this error, and how it's shared among the steps is unknown.", "A random 162 steps were searched again on PET-MAD alone, about three times as hard and from another seed. In rev-vdW-DF2 its top was over 0.1 eV lower (about 14% of a typical barrier) in 24, and that much higher in 11. Only 10 of the lower ones were converged saddles that lead to the products, and those were at most 0.5 eV lower.", "As a test of the program alone, VASP made r²SCAN+rVV10 single points on the same structures for 1099 steps of smaller fragments without spin. Its barriers differed from our DFT code's by a mean 0.004 eV (0.6% of their mean size), and by at most 0.03."], "outcome": "The top is a saddle that was converged on DFT's forces, with a negative curvature along its mode. DFT relaxations from its two sides gave the structures before and after it. Those could stop at 0.05 eV/Å, so either may be a shelf and no true minimum.", "top_above_the_reactants_eV": {"r²SCAN+rVV10": 0.69, "optB88-vdW": 0.66, "RPBE": 0.5}, "top_above_the_free_molecule_eV": {"r²SCAN+rVV10": -1.35, "optB88-vdW": -1.02, "RPBE": 1.44, "signs": "differ, but only by RPBE's"}, "reaction_energy_eV": {"rev-vdW-DF2": 0.0, "r²SCAN+rVV10": 0.01, "optB88-vdW": 0.05, "RPBE": -0.69, "range": "0.74 eV, 395% of their mean size (0.05 eV without RPBE)", "signs": "differ, but only by RPBE's"}, "rates": {"about": "By transition-state theory, at kT/h over the highest in free energy of the top and the two sides, with no tunnelling, diffusion or count of equivalent paths. Where two fragments meet, a constant is per site, and is to be multiplied by both coverages. The adsorbate's atoms vibrate harmonically on a rigid slab, with imaginary modes and those under 50 cm⁻¹ raised to that, which understates the entropy of what is loosely bound.", "°C": [200, 300, 400], "forward": {"rev-vdW-DF2_zero_point_change_to_the_top_eV": -0.01, "rev-vdW-DF2_prefactor_over_the_top_at_300_°C_per_s": "2.5e+12", "log10_rate_constant_per_s": {"rev-vdW-DF2": [5.4, 6.6, 7.5], "r²SCAN+rVV10": [5.2, 6.5, 7.4], "optB88-vdW": [5.4, 6.7, 7.5], "RPBE": [7.2, 8.1, 8.8], "range": [2.0, 1.6, 1.4], "range_without_RPBE": [0.2, 0.2, 0.1]}}, "backward": {"rev-vdW-DF2_zero_point_change_to_the_top_eV": 0.04, "rev-vdW-DF2_prefactor_over_the_top_at_300_°C_per_s": "2.4e+10", "log10_rate_constant_per_s": {"rev-vdW-DF2": [3.0, 4.2, 5.1], "r²SCAN+rVV10": [2.8, 4.1, 5.0], "optB88-vdW": [3.5, 4.7, 5.5], "RPBE": [-2.6, -0.4, 1.2], "range": [6.1, 5.1, 4.3], "range_without_RPBE": [0.7, 0.6, 0.5]}}, "from_the_gas": {"about": "Of an ideal gas that is trapped at every collision, and then either leaves or takes this step, on 15 sites a nm².", "collisions_per_site_and_s_at_10_Pa": [5300.0, 4800.0, 4400.0], "log10_chance_per_collision": {"rev-vdW-DF2": [-0.1, -0.9, -1.8], "r²SCAN+rVV10": [0.0, 0.0, 0.0], "optB88-vdW": [0.0, 0.0, -0.4], "RPBE": [-23.4, -20.7, -18.7], "range": [23.4, 20.7, 18.7], "range_without_RPBE": [0.1, 0.9, 1.8]}}}, "in_rev-vdW-DF2": {"apart": {"Zn(iPr-amd)(C2H5)*": "Zn to 3 Cu; N to 2 Cu", "Zn(iPr-amd)*": "Zn to 3 Cu", "C2H5*": "C to 2 Cu"}, "along_the_path": {"before": {"eV_against_the_top_on_the_structures_mesh": -0.65, "parting_Zn1–C2_Å": 1.99, "bonded": "Zn to 3 Cu; N to 1 Cu (×2)"}, "top": {"eV_against_the_top_on_the_structures_mesh": 0.0, "parting_Zn1–C2_Å": 2.54, "bonded": "Zn to 4 Cu; C to 1 Cu; N to 1 Cu"}, "after": {"eV_against_the_top_on_the_structures_mesh": -0.27, "parting_Zn1–C2_Å": 4.13, "bonded": "Zn to 4 Cu; C to 1 Cu; N to 1 Cu"}}, "at_the_top": {"bonds_to_the_slab_Å": {"Zn1–Cu(s)": [2.33, 2.39, 2.54, 2.88], "C2–Cu(s)": [2.14], "N14–Cu(s)": [2.11]}, "own_bonds_Å": {"C2–C5": 1.53, "C9–C13": 1.52, "C13–N14": 1.34, "N14–C15": 1.49, "C15–C17": 1.53, "C15–C21": 1.53, "Zn1–N25": 1.92, "C13–N25": 1.34, "N25–C26": 1.47, "C26–C28": 1.53, "C26–C32": 1.53}, "bader_charge_e": -0.14, "bader_charges_e": {"Zn1": 0.63, "C2": -0.26, "C5": 0.02, "C9": 0.01, "C13": 1.01, "N14": -1.08, "C15": 0.35, "C17": 0.01, "C21": -0.0, "N25": -1.15, "C26": 0.36, "C28": 0.01, "C32": 0.01}, "work_function_eV": {"clean": 5.04, "with_it": 3.77}, "d_band_centre_of_the_bonded_atoms_when_clean_eV": -2.45, "largest_move_of_a_slab_atom_Å": 0.75, "wavenumbers_cm-1": "71i 33 44 52 57 79 86 93 101 112 125 136 140 165 171 181 187 189 197 209 232 235 264 275 307 329 347 388 410 438 450 482 534 545 566 637 792 832 855 866 887 902 916 919 922 928 971 997 1005 1025 1089 1099 1111 1118 1136 1154 1158 1180 1294 1298 1319 1329 1332 1343 1347 1350 1356 1365 1369 1398 1402 1409 1412 1413 1420 1424 1428 1429 1431 1443 1447 1458 1474 2834 2839 2848 2883 2909 2910 2916 2929 2929 2943 2950 2951 2960 2968 2981 2990 3007 3008 3011 3014 3027 3086", "structure_Å": "Zn1 0.00 0.00 1.86; C2 0.89 -2.35 2.23; H3 0.96 -3.45 2.11; H4 -0.03 -2.22 2.82; C5 2.13 -1.85 2.98; H6 3.06 -2.09 2.44; H7 2.15 -0.76 3.13; H8 2.20 -2.32 3.98; C9 -2.99 -0.11 4.86; H10 -3.94 -0.64 4.84; H11 -3.21 0.96 4.89; H12 -2.46 -0.37 5.80; C13 -2.13 -0.42 3.64; N14 -2.42 -1.46 2.84; C15 -3.19 -2.56 3.48; H16 -3.09 -2.44 4.57; C17 -2.56 -3.91 3.16; H18 -2.60 -4.13 2.08; H19 -1.50 -3.94 3.46; H20 -3.10 -4.72 3.68; C21 -4.68 -2.54 3.14; H22 -5.22 -3.31 3.71; H23 -5.14 -1.56 3.34; H24 -4.83 -2.75 2.07; N25 -1.08 0.37 3.41; C26 -0.83 1.60 4.18; H27 -1.15 1.44 5.22; C28 0.67 1.89 4.21; H29 1.23 1.05 4.65; H30 0.88 2.79 4.80; H31 1.06 2.07 3.19; C32 -1.60 2.79 3.59; H33 -1.22 3.02 2.58; H34 -2.67 2.59 3.51; H35 -1.46 3.69 4.22; Cu(s) -2.19 -1.50 0.74; Cu(s) 0.49 -1.69 0.24; Cu(s) -0.96 0.68 -0.16; Cu(s) 1.63 0.63 0.02"}}, "notes": ["Whatever has over nine atoms other than H is in a wider cell than the rest. Each energy is taken against its own cell's clean slab.", "In RPBE the reactant lies above the free molecule at this structure, so that method's rates here mean little.", "No barrier was sought between the gas and its adsorbed state."], "run_times": ["a search for a fragment's poses with the learned potential PET-MAD (135 atoms): 2,535 s on 16 vCPUs (Intel Xeon).", "a search for a step's saddles with the learned potential PET-MAD (135 atoms): 2,833 s on 16 vCPUs (AMD EPYC).", "rev-vdW-DF2 search for a saddle and its ends in our DFT code, with the learned potential PET-MAD choosing the steps, 2 runs (135 atoms): 2,719 to 10,999 s each on 16 vCPUs (Intel Xeon).", "rev-vdW-DF2 relaxation of a slab in our DFT code (100 atoms): 52 s on 16 vCPUs (AMD EPYC).", "rev-vdW-DF2 single point on a slab in our DFT code, with a search for lower electronic states, 2 runs (100 atoms): 39 to 812 s each on 16 vCPUs (AMD EPYC, Intel Xeon).", "r²SCAN+rVV10 single point on a slab in our DFT code, with a search for lower electronic states, 2 runs (100 to 135 atoms): 264 to 430 s each on 16 vCPUs (AMD EPYC, Intel Xeon).", "optB88-vdW single point on a slab in our DFT code, with a search for lower electronic states, 2 runs (100 to 135 atoms): 194 to 316 s each on 16 vCPUs (Intel Xeon).", "RPBE single point on a slab in our DFT code, with a search for lower electronic states, 2 runs (100 to 135 atoms): 115 to 118 s each on 16 vCPUs (AMD EPYC, Intel Xeon).", "searches for saddles and their ends with a learned potential, and not DFT (135 atoms): 27 s on one shared H100.", "a run of our DFT code that needed more memory (135 atoms): 1,769 s on 16 vCPUs (Intel Xeon).", "rev-vdW-DF2 single point on a slab in our DFT code, with a search for lower electronic states (135 atoms): 520 s on 32 vCPUs (Intel Xeon).", "rev-vdW-DF2 force constants of an adsorbate by finite differences in our DFT code, 6 runs (135 atoms): 1,329 to 2,309 s each on 16 vCPUs (AMD EPYC, Intel Xeon)."]}